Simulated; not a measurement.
{"formula": "ZnSe", "space_group": "P6_3mc", "property": "point defect", "of": {"defect": "interstitial Zn"}, "method": {"name": "r²SCAN supercell at one k-point, searched from several starting structures in PBEsol, corrected for its size, and set against HSE06's band edges", "program": "VASP 6.6.1, with our DFT code for the band edges and the permittivity, and pydefect 0.10.1 for the correction", "known_error": "This sort of defect wasn't checked systematically, but donors' levels deeper than 0.1 eV were 0.4 eV from measured ones on average, and anion vacancies' 0.6 eV; formation energies were 0.5 eV off for Schottky and Frenkel pairs, nearly all in halides, and a like calculation of neutral oxygen vacancies was 0.8 eV off."}, "notes": ["Charges from +2 to 0 were calculated, in a supercell of 48 atoms whose images lie 10.4 Å apart. There, at one mean-value k-point, away from Γ, VASP relaxed nine defect structures with PBEsol, and then, with r²SCAN, the best at each charge that the defect held. A relaxation stops, often at its first step in the second functional, once it is predicted to gain under 4 meV more in the first or 8 meV in the second, and that gain is counted. One that runs out of steps may have up to 50 meV left. The size correction (after Kumagai and Oba) uses a static permittivity of 9.1 to 9.6 by axis.", "Each charge's spin was chosen in PBEsol, at a k-point that splits degenerate levels, so a higher one may be the true one. Only the nearest neighbours are listed, so longer bonds may be left out. HSE06 often makes so wide a gap too narrow, by a few tenths of an eV or, in the widest, by over 2 eV, so levels may lie further from one edge or both than is given, and one just inside the true gap may be missed. The edges' error also passes into the formation energies of charged states, and of those with a shallow or localised carrier.", "The remaining notes are on the crystal's structure and ground state.", "The gap in r²SCAN is typically 20 to 30% too narrow, by our tests."], "caution": "Some of these results are doubtful; see the notes after them.", "values": {"host_band_gap_eV": 2.46, "stable_charges": [2, 1, 0], "further_charges_may_be_stable": true, "transition_levels": [{"charges": "+2/+1", "above_valence_band_eV": 1.39, "below_conduction_band_eV": 1.07}, {"charges": "+1/0", "above_valence_band_eV": 1.77, "below_conduction_band_eV": 0.69}], "formation_energy_with_fermi_level_at_valence_band_top_eV": {"+2": -0.38, "+1": 1.01, "0": 2.78}, "formation_energy_with_fermi_level_in_mid_gap_eV": 2.08, "growth_for_these_energies": {"favours_the_defect": "most", "chemical_potentials_from_elements_at_0_K_eV": {"Zn": 0.0}, "in_equilibrium_with": ["elemental Zn"]}, "opposite_growth": {"chemical_potentials_from_elements_at_0_K_eV": {"Zn": -1.69}, "in_equilibrium_with": ["elemental Se"], "adds_to_formation_energy_eV": 1.69}, "unpaired_electrons": {"+2": 0, "+1": 1, "0": 0}, "capture_of_a_carrier": {"charge_before": 1, "captures": "hole", "zero_phonon_line_eV": 1.39, "relaxation_energy_eV": 0.46, "mean_phonon_energy_meV": 21, "huang_rhys_factor": 21.9, "classical_barrier_to_nonradiative_capture_eV": 0.47, "emission_peak_if_radiative_eV": 0.93, "emission_width_at_300_K_eV": 0.37}}, "structure": {"cell": {"a": 4, "c": 6.57}, "sites": [["Zn", "2b", "1/3", "2/3", 0], ["Se", "2b", "1/3", "2/3", 0.374]], "relaxed_in": "r²SCAN", "starting_structure": "a measured one from the Crystallography Open Database"}, "ground_state": {"method": "r²SCAN", "program": "our DFT code", "energy_above_hull_meV_per_atom": 0, "magnetic_order": "none"}, "notes_on_the_results": {"notes": ["Aligned by the mean electrostatic potential, HSE06's valence-band top lies 0.33 eV below r²SCAN's, and its conduction-band bottom 0.21 eV above r²SCAN's, whose gap is 1.92 eV with the supercell's settings. Unless it is said below, a deep level stays put while those edges move, so its depth changes by that edge's shift.", "At a charge of +2, it has 3 Se at 2.47 Å and 3 Zn at 2.87 to 2.93 Å. At a charge of +1, with one unpaired electron and 43% of the atoms' spin on one Zn, it has 6 Se at 2.63 to 3.17 Å and 6 Zn at 2.69 to 3.14 Å. At a charge of 0, it has 6 Zn at 2.57 to 3.12 Å and 3 Se at 2.73 to 2.76 Å.", "At a charge of +1 the defect can capture a hole from the valence-band top, which frees 1.39 eV. The atoms then move, by 3.4 amu^½ Å in mass-weighted distance, and give 0.46 eV to phonons, so the emission peaks at 0.93 eV. Of that relaxation, 0.16 eV is the correction for the cell's size, mostly for the ions' polarisation beyond it. The motion and its forces are only those within the cell. By the forces that set off that motion, the phonons' mean energy is 21 meV, and so the Huang–Rhys factor is 22. That makes the band 0.23 eV wide at half its height in the cold, and 0.37 eV at 300 K. The two states' parabolas cross 0.47 eV up, which is the classical barrier to capture without light. Any error in HSE06's gap passes into these energies. Stiff modes rule the phonons' mean energy, so the Huang–Rhys factor is a lower bound. In our tests in GaN, this method's emission peaks were 0.15 to 0.9 eV too low.", "No run was made at a negative charge, since the search stops where PBEsol shows no level of the defect's own for more electrons, so such a state isn't ruled out.", "With the Fermi level less than 0.19 eV above the valence-band top its energy is below zero, so it would form until it had pushed the Fermi level back.", "Another form of this crystal is 4 meV per atom lower, so this one may be unstable to a distortion that this supercell can't hold."]}, "run_times": {"this_property": ["Our DFT code, r²SCAN single point (4 atoms, 144 k-points): 6 s on 4 vCPUs (AMD EPYC).", "Our DFT code, HSE06 single point (4 atoms, 144 k-points): 9 s on 16 vCPUs (AMD EPYC).", "Our DFT code, r²SCAN single point with band energies (4 atoms, 245 k-points, bands at 4 k-points): 7 s on 4 vCPUs (AMD EPYC).", "Our DFT code, r²SCAN DFPT Γ-point phonons, permittivity and Born charges with their ground state (4 atoms, 196 k-points, further k-points of its own for the field's response): 37 s on 4 vCPUs (AMD EPYC).", "pydefect, finite-size charge corrections, 10 runs: 2 to 3 s each on 4 vCPUs, summing to 23 s.", "Its runs, timed or not, include those on the perfect crystal, and any on an element, but not those behind its hull of competing phases."]}}